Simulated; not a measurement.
{"step": "NiCp(NO)* → Ni(Cp)* + NO*", "covered_by": "I*, 5 in the cell, or 4.3 a nm²", "abbreviations": {"Cp": "cyclopentadienyl, C5H5"}, "face": "NiSi(111)", "about": "Part of a network of reactions for the thermal atomic layer deposition of NiSi on itself. The slab was cut from the crystal at rev-vdW-DF2's lattice (a = 5.156, b = 3.364, c = 5.600 Å), and is 8.2 Å thick, with its lowest 57% of atoms held and Ni and Si outermost. In rev-vdW-DF2 it had the lowest surface energy, by only 1 to 3%, of 39 endings of 9 low-index faces that aren't polar, each in its smallest cell, at chemical potentials midway between those of the film's equilibria with its two neighbouring solids. In rev-vdW-DF2's tests of this slab with Cl, CO and an adatom, a finer k-mesh than the energies' moved an energy of adsorption by up to 0.01 eV (0.8%), a wider cell (where the site was the same) by 0.009 eV (0.7%), and more held layers by 0.03 eV (2.3%), where the percentages are of those energies' mean size.", "method": "Plane-wave PAW DFT in our DFT code. rev-vdW-DF2 made the structures and vibrations, from starts that learned potentials proposed, and r²SCAN+rVV10, optB88-vdW and RPBE are single points on those structures. optB88-vdW is close kin to rev-vdW-DF2, so their agreement shows little. RPBE has no dispersion, so it binds large fragments too weakly, to the slab and to each other. A star marks what is adsorbed. Energies are electronic, with no zero-point energy unless they say so. PET-MAD ran with D3 dispersion. The slab is Ni42Si48, with its lowest 51 atoms held, in a cell of 1.16 nm² by 25 Å, with a dipole correction. Its k-mesh is 2×2 shifted for structures and 3×3 shifted for energies, which are extrapolated from a Gaussian smearing of 0.2 eV. Each energy had a search for lower electronic states. rev-vdW-DF2's also tested for a magnet, and the other methods have spin only where it found one. In a bond or a structure the slab's atoms are marked (s) and the layer's (l), and z is from the slab's highest atom under the layer alone. Atoms count as bonded within 1.22 times the sum of their covalent radii plus 0.1 Å, and hollows of different stacking aren't told apart. Wavenumbers are with the slab held still, so by the reduced mass the stretch of a bond to one of its atoms is too low, by up to about half where that atom is much the lighter. The layer is held still too, so the stretch of a heavy atom's bond to one of its light atoms can be several times too low. The layer's copies are spectators, and whatever the equation names is added to them. Every structure has that same count, which stay whole on the slab but are arranged anew, and its energy is taken against the layer alone, as its own search arranged it, which needn't be the lowest way. What is added can squeeze the spectators into the rest of a small cell, which can cost more than on a wide face at this coverage. Only a metal atom that is added, bare or in a complex, may bond to spectators, and not if one of its ligands is their like. Any other bond to one counts as another species, and so as another step. Whether such a layer would form, or last at a process's temperature, isn't tested here. Each reactant and product is at its lowest found, in a cell of its own with the whole layer. But NiCp(NO)* was sought by landing the free molecule, so a lower form may lie behind a barrier. A path may pass through such a form, and the values still count from the given one.", "the_layer_alone_in_rev-vdW-DF2": {"copies_by_their_bonds": {"I to 1 Ni and 1 Si": 3, "I to 1 Si": 2}}, "search": "The learned potential PET-MAD began 18 scans and 40 guesses with the bonds half made, tried tops in 64 further arrangements of the spectators, and refined the lowest. DFT tried 2 of its lowest paths, and a lower one may exist. Moves between sites, of the spectators too, are taken to be faster than the step.", "known_errors": ["Against 15 barriers of small molecules on Ru, Rh, Ir and NiAl, derived from measurements (three are those of functionals that match molecular beams, one of them RPBE), the mean absolute error was 0.41 eV (46% of the mean size) in rev-vdW-DF2, 0.50 (55%) in r²SCAN+rVV10, 0.35 (39%) in optB88-vdW and 0.16 (18%) in RPBE. On average rev-vdW-DF2 put the 7 from the gas 0.56 eV (77%) too low, the 5 splittings on the surface 0.29 eV (31%) too low and the 3 recombinations 0.28 eV (22%) too high. In rev-vdW-DF2, 29 differences between them of over 0.2 eV (0.87 on average) were 58% off, and 86% had the right sign. So rev-vdW-DF2 missed our pass mark (0.2 eV and 25%, with differences under 50% off and 85% right in sign). RPBE met it. Trends between faces are barely tested. No measured case had a halogen, a precursor or a large ligand, or was on Mo or a silicide.", "In all 26 whole reactions that were checked against tabulated enthalpies (of metal halides, carbonyls and RuO₄), all four methods put the way from the gaseous precursor to the film too far uphill, by a mean 1.6 to 1.9 eV a molecule (47% to 57% of the mean size). Their spread doesn't show this error, and how it's shared among the steps is unknown.", "That check is of clean faces. Among spectators only two values were checked, water's binding among O on Ru and CO's barrier to burning among O on Rh (with 0.44 of a layer, against the measured 0.5), and the mean absolute error was 0.18 eV (20% of the mean size) in rev-vdW-DF2, 0.33 (37%) in r²SCAN+rVV10, 0.18 (21%) in optB88-vdW and 0.27 (30%) in RPBE. These are too few for a pass.", "A lower arrangement may exist. A fragment that is no step's reactant has seldom had such a start.", "Of 161 random states and tops on covered faces, a search twice as long from another seed found one lower by over 0.1 eV for 29 (18%), by 1.12 eV at most, and only a higher one for 25. It found one for 1 of the 2 that had none.", "In 14 random cases with no spin in the narrower cells, VASP's r²SCAN+rVV10 gave the saddles' heights over their two ends within 0.008 eV of this program's on average (1.0% of their mean size), and 0.04 eV at worst."], "outcome": "The top is a saddle that was converged on DFT's forces, with a negative curvature along its mode. DFT relaxations from its two sides gave the structures before and after it. Those could stop at 0.05 eV/Å, so either may be a shelf and no true minimum.", "top_above_the_reactants_eV": {"covered": {"r²SCAN+rVV10": 0.53, "optB88-vdW": 0.65, "RPBE": 0.55}, "clean": {"rev-vdW-DF2": 0.27, "r²SCAN+rVV10": 0.36, "optB88-vdW": 0.28, "RPBE": 0.31}}, "top_above_the_free_molecule_eV": {"covered": {"r²SCAN+rVV10": -1.87, "optB88-vdW": -1.57, "RPBE": 0.59, "signs": "differ, but only by RPBE's"}, "clean": {"rev-vdW-DF2": -2.5, "r²SCAN+rVV10": -2.9, "optB88-vdW": -2.57, "RPBE": -1.02}}, "rise_of_the_top_from_the_clean_face_eV": {"r²SCAN+rVV10": 1.04, "optB88-vdW": 1.0, "RPBE": 1.6, "signs": "agree"}, "entrance": "PET-MAD pressed the molecule through the layer onto the slab and lifted it off in several ways, and DFT relaxed only the highest point of the lowest one or two, with the height of its centre held and springs that keep its bonds from stretching far, which can raise it. A point whose layer then moved by over 0.8 Å is passed over, so the easiest way in may be lower. It lay 2.8 Å from the slab, and at -0.23 eV against the free molecule in rev-vdW-DF2. So no clear barrier over the gas was seen, but the potential may hide one further in. The layer moved by up to 0.4 Å in that relaxation, so a point further in may lie higher.", "rates": {"about": "By transition-state theory, at kT/h over the highest in free energy of the top and the two sides, with no tunnelling, diffusion or count of equivalent paths. Where two fragments meet, a constant is per site, and is to be multiplied by both coverages. The adsorbate's atoms vibrate harmonically on a rigid slab, with imaginary modes and those under 50 cm⁻¹ raised to that, which understates the entropy of what is loosely bound. They leave out the layer's own vibrations and the entropy of its arrangements. The products apart have no energy here, so no rise to them is counted.", "°C": [200, 300, 400], "forward": {"rev-vdW-DF2_zero_point_change_to_the_top_eV": 0.0, "rev-vdW-DF2_prefactor_over_the_top_at_300_°C_per_s": "2.9e+12", "log10_rate_constant_per_s": {"rev-vdW-DF2": [4.2, 5.6, 6.6], "r²SCAN+rVV10": [6.7, 7.7, 8.4], "optB88-vdW": [5.4, 6.7, 7.5], "RPBE": [6.5, 7.5, 8.3], "range": [2.5, 2.1, 1.8], "range_without_RPBE": [2.5, 2.1, 1.8]}}, "from_the_gas": {"about": "Of an ideal gas that is trapped at every collision, and then either leaves or takes this step, on 15 sites a nm². It assumes a free way to where the path begins, which may be a ready hole in the layer, so the real chance may be orders of magnitude lower.", "collisions_per_site_and_s_at_10_Pa": [6500.0, 5900.0, 5500.0], "log10_chance_per_collision_if_the_way_in_is_free": {"rev-vdW-DF2": [0.0, 0.0, 0.0], "r²SCAN+rVV10": [0.0, 0.0, 0.0], "optB88-vdW": [0.0, 0.0, 0.0], "RPBE": [-12.2, -11.0, -10.1], "range": [12.2, 11.0, 10.1], "range_without_RPBE": [0.0, 0.0, 0.0]}}}, "in_rev-vdW-DF2": {"apart": {"NiCp(NO)*": "Ni to 1 Ni and 2 Si; N to 2 Si; O to 1 Ni and 1 Si"}, "along_the_path": {"before": {"eV_against_the_top_on_the_structures_mesh": -0.63, "parting_Ni1–N12_Å": 2.13, "bonded": "Ni to 1 Ni and 2 Si; N to 2 Si; O to 1 Ni and 1 Si"}, "top": {"eV_against_the_top_on_the_structures_mesh": 0.0, "parting_Ni1–N12_Å": 3.55, "bonded": "Ni to 1 Ni and 1 Si; N to 2 Si; O to 1 Si"}, "after": {"eV_against_the_top_on_the_structures_mesh": -0.61, "parting_Ni1–N12_Å": 4.51, "bonded": "Ni to 1 Ni and 2 Si; N to 2 Si; O to 1 Si"}}, "at_the_top": {"bonds_to_the_slab_Å": {"Ni1–Si(s)": [2.19], "Ni1–Ni(s)": [2.39], "N12–Si(s)": [1.75, 1.8], "O13–Si(s)": [1.72]}, "own_bonds_Å": {"Ni1–C2": 2.13, "Ni1–C4": 2.12, "C2–C4": 1.43, "Ni1–C6": 2.09, "C4–C6": 1.43, "Ni1–C8": 2.1, "C6–C8": 1.43, "Ni1–C10": 2.13, "C2–C10": 1.43, "C8–C10": 1.43, "N12–O13": 1.45}, "bader_charge_e": -2.19, "bader_charges_e": {"Ni1": 0.24, "C2": -0.1, "C4": -0.1, "C6": -0.1, "C8": -0.1, "C10": -0.1, "N12": -1.32, "O13": -0.95}, "work_function_eV": {"the_layer_alone": 4.87, "with_it": 4.89}, "moment_of_the_cell_μB": 0.93, "wavenumbers_cm-1": "60i 68 74 90 131 148 223 287 303 338 371 410 556 557 561 691 780 794 802 806 810 844 875 886 992 998 1034 1037 1108 1244 1311 1318 1402 1405 3130 3134 3143 3145 3156", "to_the_nearest_spectators_Å": ["H11–I(l) 3.06", "O13–I(l) 3.27", "H9–I(l) 3.30"], "structure_Å": "Ni1 0.00 0.00 1.84; C2 0.14 -1.47 3.37; H3 0.22 -2.54 3.18; C4 -1.09 -0.74 3.50; H5 -2.09 -1.15 3.40; C6 -0.75 0.64 3.68; H7 -1.45 1.46 3.79; C8 0.67 0.76 3.68; H9 1.23 1.68 3.78; C10 1.22 -0.55 3.50; H11 2.27 -0.79 3.40; N12 -3.04 -1.39 0.63; O13 -4.02 -2.42 0.91; Ni(s) 0.35 -1.03 -0.29; Si(s) -0.31 1.23 0.05; Si(s) -3.52 0.11 -0.24; Si(s) -1.70 -1.90 -0.37; Si(s) -4.92 -2.73 -0.52; I(l) 4.93 -1.98 2.45; I(l) -2.12 -4.59 2.45; I(l) 4.09 1.76 2.13"}}, "run_times": ["a search for a fragment's layers with the learned potential PET-MAD (102 atoms): 2,554 s on 16 vCPUs (AMD EPYC).", "anneals by molecular dynamics, and relaxations with a learned potential, and not DFT (95 atoms): 76 s on one shared H100.", "relaxations with a learned potential, and not DFT (95 atoms): 1 s on one shared H100.", "rev-vdW-DF2 relaxation of a slab in our DFT code, 5 runs (95 atoms): 66 to 88 s each on 16 vCPUs (AMD EPYC).", "rev-vdW-DF2 single point on a slab in our DFT code, with a search for lower electronic states, 2 runs (95 atoms): 61 to 370 s each on 16 vCPUs (AMD EPYC, Intel Xeon).", "a search for a fragment's poses with the learned potential PET-MAD (103 atoms): 1,452 s on 16 vCPUs (AMD EPYC).", "a search for a step's saddles with the learned potential PET-MAD, 2 runs (103 to 108 atoms): 982 to 2,378 s each on 16 vCPUs (AMD EPYC, Intel Xeon).", "a search for a fragment's poses among spectators with the learned potential PET-MAD (108 atoms): 1,191 s on 16 vCPUs (Intel Xeon).", "rev-vdW-DF2 search for a saddle and its ends in our DFT code, with the learned potential PET-MAD choosing the steps (108 atoms): 13,682 s on 16 vCPUs (Intel Xeon).", "r²SCAN+rVV10 single point on a slab in our DFT code, with a search for lower electronic states (95 atoms): 200 s on 16 vCPUs (AMD EPYC).", "optB88-vdW single point on a slab in our DFT code, with a search for lower electronic states (95 atoms): 64 s on 16 vCPUs (AMD EPYC).", "RPBE single point on a slab in our DFT code, with a search for lower electronic states (95 atoms): 66 s on 16 vCPUs (AMD EPYC).", "rev-vdW-DF2 single point on a slab in our DFT code, with a search for lower electronic states (108 atoms): 160 s on 32 vCPUs (AMD EPYC).", "r²SCAN+rVV10 single point on a slab in our DFT code, with a search for lower electronic states (108 atoms): 164 s on 32 vCPUs (AMD EPYC).", "optB88-vdW single point on a slab in our DFT code, with a search for lower electronic states (108 atoms): 142 s on 32 vCPUs (AMD EPYC).", "RPBE single point on a slab in our DFT code, with a search for lower electronic states (108 atoms): 102 s on 32 vCPUs (AMD EPYC).", "rev-vdW-DF2 force constants of an adsorbate by finite differences in our DFT code, 3 runs (108 atoms): 629 to 809 s each on 16 vCPUs (AMD EPYC)."]}